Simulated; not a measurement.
{"formula": "MnTiS4", "space_group": "P2/m", "property": "effective masses", "method": {"name": "r²SCAN+rVV10 without spin–orbit coupling or phonons, as the bare bands' conductivity masses, averaged over each edge's carriers at 300 K", "program": "The DFT code and BoltzTraP2 26.3.1", "known_error": "We have no test on magnets, whose masses depend strongly on the functional."}, "notes": ["The layers lie in the ab plane.", "A carrier's mass is the harmonic mean over directions.", "The distance to the next band is the least at one k-point, among the states within 0.1 eV of the edge.", "The moments are held in their order, which a real crystal may have lost at 300 K. Another order, even of nearly the same energy, can halve or double a heavy mass.", "The remaining notes are on the crystal's structure and ground state.", "r²SCAN+rVV10 can choose the wrong magnetic order, or give one to a crystal that really has none."], "caution": "Some of these results are doubtful; see the notes after them.", "values": {"electron_mass_mₑ": 1.1, "electron_masses_by_direction_mₑ": {"normal to the bc plane": 0.66, "along b": 1.1, "along c": 3.9}, "electron_mass_within_layers_mₑ": 0.84, "electron_density_of_states_mass_mₑ": 2.7, "effective_density_of_conduction_states_at_300_K_per_cm3": 1.1e+20, "distance_to_the_next_conduction_band_of_its_spin_eV": 0.04, "hole_mass_mₑ": 0.33, "hole_masses_by_direction_mₑ": {"at 3° from a": 0.17, "along b": 0.31, "at 3° from the normal to the ab plane": 5.1}, "hole_mass_within_layers_mₑ": 0.22, "hole_density_of_states_mass_mₑ": 0.61, "effective_density_of_valence_states_at_300_K_per_cm3": 1.2e+19, "distance_to_the_next_valence_band_of_its_spin_eV": 0.01}, "structure": {"cell": {"a": 5.798, "b": 3.379, "c": 5.728, "beta": 90.51}, "sites": [["Mn", "1a", 0, 0, 0], ["Ti", "1e", 0.5, 0.5, 0], ["S", "2m", 0.3246, 0, 0.7556], ["S", "2n", 0.1581, 0.5, 0.2361]], "relaxed_in": "r²SCAN+rVV10", "starting_structure": "a calculated one from the Alexandria database"}, "ground_state": {"method": "r²SCAN+rVV10", "program": "dft", "energy_above_hull_meV_per_atom": 26, "magnetic_order": "antiferromagnetic"}, "notes_on_the_results": {"notes": ["The gap of these bands, 0.19 eV, is well under HSE06's, 0.53, but HSE06 can overstate the gaps of such compounds, so either may be the nearer.", "The real crystal may be a metal, without these band edges.", "The magnetic cell is twice as large as the crystal's primitive cell. That folds the bands, so the next band can be the same one, brought from another wavevector.", "The remaining notes are on the crystal's structure and ground state.", "Calculated moments can open a gap as narrow as this crystal's in one that is really a metal, as r²SCAN's do in TaSe₂, though a real gap may also be wider."]}, "run_times": {"this_property": ["r²SCAN+rVV10 single point with band energies, 6 runs (12 atoms, 360 k-points, spin-polarised): from 18 s (bands at 72 k-points) to 38 s (bands at 320 k-points) on 16 vCPUs (AMD EPYC), summing to 2.8 min.", "BoltzTraP2, band interpolation and Boltzmann transport (12 atoms, 14 bands, 711 irreducible k-points): 34 s on 4 vCPUs (AMD EPYC).", "Together these used 46 vCPU-minutes."]}}